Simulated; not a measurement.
{"formula": "NbS2ICl", "space_group": "P-1", "property": "band gap", "method": {"name": "HSE06, without phonons or spin–orbit coupling, but for the values that name the coupling", "program": "dft", "known_error": "We have no test on such crystals, and in our tests on other compounds of early transition metals HSE06 was usually wider than the measured gap, mostly an edge of absorption, by 0.4 to 1.0 eV."}, "notes": ["HSE06's band edges were sought on its k-mesh, at points where the ground state's bands lie at or near their edges, and where its own levels pointed to a narrower gap. So a place that symmetry doesn't fix is usually taken from those bands, and is only rough.", "The change that spin–orbit coupling makes to the gap is from HSE06 made self-consistent with it.", "Coordinates of k are in the reciprocal axes of the conventional cell."], "structure": {"cell": {"a": 6.456, "b": 6.808, "c": 7.129, "alpha": 87.34, "beta": 68.91, "gamma": 60.71}, "sites": [["Nb", "2i", 0.1377, 0.1127, 0.4998], ["S", "2i", 0.1203, 0.9735, 0.1912], ["S", "2i", 0.2093, 0.7487, 0.6296], ["I", "2i", 0.2394, 0.4377, 0.2389], ["Cl", "2i", 0.3791, 0.1404, 0.7154]], "relaxed_in": "r²SCAN+rVV10", "starting_structure": "a calculated one, made by putting other elements into a structure from the Materials Project or the Crystallography Open Database and relaxing it with the learned potential PET-OMat"}, "values": {"band_gap_eV": 2.31, "gap_type": "indirect", "valence_top_at": "zone-boundary point k = (0, 0.5, 0)", "conduction_bottom_at": "zone-boundary point k = (0.5, 0.5, 0)", "least_direct_gap_eV": 2.48, "least_direct_gap_at": "near k = (0.39, 0.44, −0.16)", "band_gap_with_spin_orbit_eV": 2.27, "least_direct_gap_with_spin_orbit_eV": 2.46}, "ground_state": {"method": "r²SCAN+rVV10", "program": "dft", "energy_above_hull_meV_per_atom": 6, "band_gap_eV": 1.61, "band_gap_with_spin_orbit_eV": 1.58, "magnetic_order": "none"}, "run_times": {"this_property": ["HSE06 single point with band energies (10 atoms, 48 k-points, bands at 7 k-points): 32 s on 16 vCPUs (AMD EPYC).", "HSE06 single point with band energies (10 atoms, 18 k-points, bands at 3 k-points): 12 s on 16 vCPUs (AMD EPYC).", "HSE06+SOC single point with band energies (10 atoms, 18 k-points, bands at 3 k-points): 60 s on 16 vCPUs (AMD EPYC).", "Together these used 28 vCPU-minutes."]}}